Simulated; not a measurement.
{"formula": "FeNb3Te6", "space_group": "P6_322", "property": "magnetic ground state among collinear orders", "method": {"name": "r²SCAN+rVV10", "program": "dft", "known_error": "On metals of V to Ni other than oxides and halides in our tests, it told rightly whether a magnet has a net moment or is an antiferromagnet in 82 of 96, made strong magnets' net moments 14% too large on average, and gave moments to 13 of 22 that have no magnetic order. Its competing phases and elements may have used any of our builds. Put on one zero, their energies agreed within 0.13 meV per atom in nine of ten, but about one magnetic run in fifty ended in another state."}, "notes": ["The moments are spins alone, and a site's is that within a sphere whose radius is about 0.4 of its atom's shortest bond.", "A label such as Nb1 counts that element's sites, in the structure's order.", "The values with spin–orbit coupling rest on a further run, with no atom moved and the spins started along c. All the others leave it out.", "Plain r²SCAN's moments in the antiferromagnetic metals that we tested were about right where the measured ones are large, but 1 to 2 μB too high where those are about 2 μB or less. Plain r²SCAN also gives moments, small or large, to many metals that have no magnetic order.", "r²SCAN puts the magnetic metals Cr, Fe and Co too low in energy beside many of their compounds, so this crystal's energy above the hull may be too high."], "caution": "Some of these results are doubtful; see the notes after them.", "values": {"magnetic_order": "antiferromagnetic", "kind_of_order_is_decided_in_this_method": true, "net_moment_μB_per_formula_unit": 0.0, "site_moments_μB": {"Fe": [3.13, -3.13], "Nb1": [0.06, -0.06]}, "with_spin_orbit": {"sizes_of_spin_moments_μB": {"Fe": 3.12}}, "without_it_on_the_same_k_points": {"sizes_of_spin_moments_μB": {"Fe": 3.13}}, "list_of_orders_from_another_structure_or_filling": [{"order": "the ground state's order (spins opposed in 2/3 of the Fe–Fe pairs at 6.45 Å and 2/3 at 7.75 Å)", "energy_meV_per_magnetic_atom": -137}, {"order": "spins opposed in 2/3 of the Fe–Fe pairs at 6.45 Å and half at 7.75 Å", "energy_meV_per_magnetic_atom": -132}, {"order": "spins opposed in 2/3 of the Fe–Fe pairs at 6.45 Å and 1/3 at 7.75 Å", "energy_meV_per_magnetic_atom": -129}, {"order": "spins opposed in none of the Fe–Fe pairs at 6.45 Å and all at 7.75 Å", "energy_meV_per_magnetic_atom": -16.0}, {"order": "parallel spins", "energy_meV_per_magnetic_atom": 0}]}, "structure": {"cell": {"a": 6.472, "c": 13.535}, "sites": [["Fe", "2c", "1/3", "2/3", 0.25], ["Nb", "2a", 0, 0, 0], ["Nb", "4f", "1/3", "2/3", 0.002], ["Te", "12i", 0.0074, 0.3344, 0.868]], "relaxed_in": "r²SCAN+rVV10", "starting_structure": "a guess, made by putting other elements into another crystal's structure, and relaxing or resizing it with learned potentials"}, "ground_state": {"method": "r²SCAN+rVV10", "program": "dft", "energy_above_hull_meV_per_atom": 41}, "notes_on_the_results": {"notes": ["By their coarse meshes of k-points, the list's energies can be several meV off.", "Spins are opposed in 2/3 of the Fe–Fe pairs at 6.47 Å and in 2/3 at 7.73 Å. The spins form alternating (110) layers, 3.2 Å apart. With its spins parallel, the net moment is 3.48 μB per formula unit, which counts the spin outside the spheres too.", "This is the lowest state found from nine collinear starts. The list's distances and energies, per Fe, are from rougher runs with fewer k-points, on the structure to which parallel spins first relaxed. With the two compared states relaxed and with the full k-points, this state lies 32 meV per Fe below parallel spins. The list leaves out further states, from −7.3 up.", "Parallel spins gain 114 meV per Fe on leaving the crystal's symmetry, under which the electrons share a degenerate level's orbitals equally. That comes from filling some of those orbitals rather than others, together with the distortion, and mostly from the filling if the atoms hardly move. The comparison of the orders allows for it.", "The list is from before parallel spins gained 114 meV per Fe, so its differences hold much of that gain, and aren't couplings of the spins."]}}